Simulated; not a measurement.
{"formula": "Ca3Zn2Al9", "space_group": "Immm", "property": "orbital make-up of the electronic states", "method": {"name": "r²SCAN, with Löwdin's projections of the states", "program": "our DFT code", "known_error": "In our tests on 61 crystals, our DFT code and VASP agreed within 0.05 eV on a centre and 1 point on a share nine times in ten, but another choice of orbitals often changes a share by 10 to 60% of itself, and typically moves a centre by 0.1 eV, or by 0.3 for an early metal's d and 0.7 for a metal's p."}, "notes": ["Our DFT code projects the states on free atoms' orbitals, made orthogonal by Löwdin's method, and our own script averages over energy, so counts and shares are approximate.", "A shell's centre is the mean energy of the middle 80% of its filled states, over all its element's atoms, and its marks are the means around their 10% and 90% points. Its count includes its share of the bonds, so a formally empty shell has one too.", "In our tests against measurement (in arXiv:1505.05245 and arXiv:2007.11150), r²SCAN put the d states of Zn and Cd 1.6 to 3.2 eV too high.", "Energies are from the Fermi level, and states are counted down to −17 eV. A shell may have gaps between its marks, so its centre is a mean and needn't be a level. Weight in a distant band can pull a mark far out, and the centre too.", "Densities of states are of both spins, and are converged to about 5%, except beside narrow peaks and in dips. Those at the Fermi level are averaged over about 0.1 eV, so beside a steep edge they take in its tail.", "The rest of the states lies in shells that aren't named, such as most elements' outer s, or in no orbital, as between the atoms. Most metals' empty p shells aren't projected on, so their neighbours' counts and shares take in part of that weight.", "The empty d shell of Ca is projected on for the shares, and not for the counts.", "The d shell of Ca is wide enough to take in part of the neighbours' states, so its weight at the Fermi level can be too high."], "values": {"filled_shells": {"Zn 3d": {"electrons_per_atom": 9.9, "centre_eV": -7.84, "lower_mark_eV": -8.0, "upper_mark_eV": -7.6}, "Al 3p": {"electrons_per_atom": 2.6, "centre_eV": -3.1, "lower_mark_eV": -7.1, "upper_mark_eV": -0.8}}, "states_at_the_fermi_level_per_eV_per_atom": 0.31, "mean_states_per_eV_per_atom_in_ranges_from_the_fermi_level": {"−1.5 to 0 eV": 0.35, "−0.3 to 0 eV": 0.35, "0 to 0.3 eV": 0.29, "0 to 1.5 eV": 0.34}, "shares_at_the_fermi_level_percent": {"Al 3p": 50, "Ca 3d": 25, "Zn 3d": 1, "the rest": 24}, "states_at_the_fermi_level_per_eV_per_atom_of_its_element": {"Ca 3d": 0.36, "Zn 3d": 0.012, "Al 3p": 0.24}}, "structure": {"cell": {"a": 4.354, "b": 10.136, "c": 12.519}, "sites": [["Ca", "2a", 0, 0, 0], ["Ca", "4i", 0, 0, 0.3082], ["Zn", "4h", 0, 0.1993, 0.5], ["Al", "2d", 0.5, 0, 0.5], ["Al", "8l", 0, 0.2799, 0.1377], ["Al", "8l", 0, 0.369, 0.3438]], "relaxed_in": "r²SCAN", "starting_structure": "a calculated one from the Alexandria database"}, "ground_state": {"method": "r²SCAN", "program": "our DFT code", "energy_above_hull_meV_per_atom": 64, "magnetic_order": "none"}, "notes_on_the_results": {"notes": ["Within 1.5 eV of the Fermi level the density of states, per eV and atom and averaged over about 0.1 eV, is highest (0.58) at the upper end of that range. Within 1.5 eV of the Fermi level it is lowest (0.28) at +0.15 eV."]}, "run_times": {"this_property": ["Our DFT code, r²SCAN single point with density of states, 2 runs (14 atoms, 9×9×9 k-mesh, 16×16×16 k-mesh for the density of states): 96 s to 2.0 min each on 16 vCPUs (Intel Xeon).", "Of these, the runs added for the analysis of the shells (methods run: r²SCAN) used 26 vCPU-minutes.", "Of these, the runs added for the analysis of the Fermi level (methods run: r²SCAN) used 33 vCPU-minutes.", "A calculation may also rest on runs that weren't added for it."]}}